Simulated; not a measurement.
{"formula": "BaSO4", "space_group": "Pnma", "property": "relaxed structure and ground state", "method": {"name": "optB86b-vdW", "program": "VASP 6.6.1", "in_general": "The crystal is relaxed with density functional theory in VASP, a plane-wave PAW code, using optB86b-vdW, a nonlocal van der Waals functional, with spin. DFT starts from a learned potential's guess (PET-MAD or PET-OMat) where that lies near the starting structure, and from the starting structure too where the guess goes far. A few collinear magnetic orders are tried wherever a moment survives, and the relaxation keeps the starting symmetry unless such an order lowers it. All this is at 0 K, for perfectly ordered crystals, without zero-point energy, spin–orbit coupling or a Hubbard U. VASP gives the energies, forces and stresses, and our own optimiser moves the atoms and the cell, with the stress corrected for the finite cutoff."}, "structure": {"cell": {"a": 8.873, "b": 5.437, "c": 7.154}, "sites": [["Ba", "4c", 0.1838, 0.25, 0.1584], ["S", "4c", 0.0649, 0.25, 0.6903], ["O", "4c", 0.1901, 0.25, 0.5509], ["O", "4c", 0.4141, 0.25, 0.8982], ["O", "8d", 0.081, 0.0266, 0.8131]], "relaxed_in": "optB86b-vdW", "starting_structure": "a measured one from the Crystallography Open Database", "before_relaxation": {"space_group": "Pnma", "cell": {"a": 8.881, "b": 5.454, "c": 7.157}, "sites": [["Ba", "4c", 0.1845, 0.25, 0.1584], ["S", "4c", 0.0625, 0.25, 0.691], ["O", "4c", 0.1824, 0.25, 0.5501], ["O", "4c", 0.412, 0.25, 0.8927], ["O", "8d", 0.0806, 0.0301, 0.8111]]}}, "values": {"volume_Å3_per_atom": 14.38, "density_g_per_cm3": 4.49, "formation_energy_eV_per_atom": -2.388, "band_gap_eV": 6.25, "least_direct_gap_eV": 6.29, "magnetic_order": "none"}, "measured": ["Measured at 293 K: a = 8.881 Å, b = 5.454 Å and c = 7.157 Å (Paulsen et al., Zeitschrift für Kristallographie - New Crystal Structures, 2023; COD 8107510). The relaxed volume is 0.4% smaller. In the measured cell, the relaxed fractional coordinates put every atom within 0.07 Å of its measured place."], "notes_on_the_results": {"notes": ["Relaxed BaSO₄: space group Pnma, 24 atoms in the primitive cell, 14.38 Å³ per atom, 4.49 g/cm³", "Neighbours: Ba has 12 O at 2.76 to 3.33 Å [1 more O at 3.97 Å]. S has 4 O (1 at 1.48, 1 at 1.49 and 2 at 1.51 Å). O1 has 1 S at 1.49 Å and 3 Ba (1 at 2.81 and 2 at 3.04 Å). O2 has 1 S at 1.48 Å and 3 Ba (1 at 2.76 and 2 at 3.33 Å). O3 has 1 S at 1.51 Å and 3 Ba (2 at 2.80 and 1 at 2.90 Å). The shortest Ba–S distance is 3.51 Å.", "Formation energy: −2.388 eV per atom, from bcc Ba (space group Im-3m), orthorhombic S₈ (space group Fddd) and O₂ molecules.", "Magnetism: no moments survive from a start with parallel spins.", "Band gap (optB86b-vdW): 6.25 eV, indirect, from a point near k = (0, 0, 0.33) to Γ. At their nearest, the two edges' k-points lie 0.29 Å⁻¹ apart. The least direct gap is 6.29 eV, at Γ. Here k is in the reciprocal axes of the conventional cell."]}, "run_times": {"this_calculation": ["The learned potential PET-MAD, first guess at the structure, which DFT may not use (24 atoms): 11 s on 4 vCPUs (Intel Xeon).", "VASP, optB86b-vdW single point, 2 runs (24 atoms): 73 s (18 k-points, spin-polarised, light settings) and 3.2 min (72 k-points) on 32 vCPUs (AMD EPYC).", "The learned potential PET-OMat, finite-difference Hessian to precondition DFT's relaxation (24 atoms): 14 s on 4 vCPUs (Intel Xeon).", "VASP, optB86b-vdW relaxation (24 atoms, 18 k-points, 3 steps): 2.0 min on 32 vCPUs (AMD EPYC).", "VASP, optB86b-vdW single point with band energies (24 atoms, 36 k-points, bands at 81 k-points): 6.0 min on 32 vCPUs (AMD EPYC).", "Together these used 6.6 vCPU-hours."]}}